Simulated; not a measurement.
{"series": "Sc on Ti's site in different crystals", "what_changes": "the host, in order of its band gap", "about": "These values are gathered from the members' own records, and the series may have further members that aren't given here. A pair of members is compared in the methods that have both. The methods disagree on it if two put it in opposite orders, each by more than any stated margin, and it's otherwise too close to tell if one is within that margin. Signs are counted likewise. A percentage is null where the mean size is within the margin. Agreement between methods doesn't show that they're right.", "quantities": [{"quantity": "formation energy from the elements at 0 K, with the Fermi level in mid-gap, in eV", "methods_and_checks": ["The guest comes from its element at 0 K, and any atom that it replaces returns to its own, so no compound limits their chemical potentials. The Fermi level is in the middle of HSE06's gap, and each method has its own lowest charge there. The elements have r²SCAN's structures and magnetic orders in each method, but for weak moments and moves worth under 0.05 eV, and any change that r²SCAN found in a larger supercell is added in each. Unless it's noted otherwise, the r²SCAN and rev-vdW-DF2 values are VASP's, shifted by our DFT code's difference from it on single points in r²SCAN. The HSE06 value comes from the same code and supercells as its levels, with no dispersion forces. The rev-vdW-DF2 value comes from single points in VASP on r²SCAN's structures and spins, at each charge within 0.5 eV of the lowest in r²SCAN. HSE06's and rev-vdW-DF2's formation energies haven't been checked against measurements."], "members": [{"member": "PbTiO3 (P4mm)", "note": "HSE06's value rests on elemental Sc and Ti, and a hybrid is poorly suited to a metal with partly filled d bands.", "r²SCAN": -0.06, "HSE06": -0.06, "rev-vdW-DF2": -0.17}, {"member": "TiO2 (P4_2/mnm)", "note": "HSE06's value rests on elemental Sc and Ti, and a hybrid is poorly suited to a metal with partly filled d bands.", "r²SCAN": 0.12, "HSE06": 0.09, "rev-vdW-DF2": -0.01}, {"member": "BaTiO3 (P4mm)", "note": "HSE06's value rests on elemental Sc and Ti, and a hybrid is poorly suited to a metal with partly filled d bands. The host is probably unstable at 0 K.", "r²SCAN": 0.35, "HSE06": 0.21, "rev-vdW-DF2": 0.28}, {"member": "SrTiO3 (Pm-3m)", "note": "HSE06's value rests on elemental Sc and Ti, and a hybrid is poorly suited to a metal with partly filled d bands. The host is probably unstable at 0 K.", "r²SCAN": 0.76, "HSE06": 0.64, "rev-vdW-DF2": 0.61}, {"member": "TiO2 (I4_1/amd)", "note": "HSE06's value rests on elemental Sc and Ti, and a hybrid is poorly suited to a metal with partly filled d bands.", "r²SCAN": 0.65, "HSE06": 0.67, "rev-vdW-DF2": 0.51}, {"member": "BaTiO3 (R3m)", "note": "HSE06's value rests on elemental Sc and Ti, and a hybrid is poorly suited to a metal with partly filled d bands.", "r²SCAN": 0.27, "HSE06": 0.15, "rev-vdW-DF2": 0.19}], "agreement": {"margin": 0.1, "all methods": {"on_each_member's_sign": {"agree": 4, "disagree": 0, "too_close_to_tell": 2}, "on_each_pair's_order": {"agree": 12, "disagree": 0, "too_close_to_tell": 3}}, "HSE06 against r²SCAN": {"on_each_member's_sign": {"agree": 4, "disagree": 0, "too_close_to_tell": 2}, "on_each_pair's_order": {"agree": 12, "disagree": 0, "too_close_to_tell": 3}, "mean_difference": -0.065, "mean_absolute_difference_as_percent_of_the_mean_size": 19.5, "mean_absolute_difference_in_changes_between_members_as_percent_of_their_mean_size": 21.7}, "rev-vdW-DF2 against r²SCAN": {"on_each_member's_sign": {"agree": 4, "disagree": 0, "too_close_to_tell": 2}, "on_each_pair's_order": {"agree": 13, "disagree": 0, "too_close_to_tell": 2}, "mean_difference": -0.113, "mean_absolute_difference_as_percent_of_the_mean_size": 30.8, "mean_absolute_difference_in_changes_between_members_as_percent_of_their_mean_size": 10.4}}}, {"quantity": "the donor level, at which it stops being positive, in eV below the conduction-band bottom", "methods_and_checks": ["Each member is one guest atom in a supercell at one k-point, corrected for the cell's size, and usually by a larger cell in r²SCAN, which in narrow gaps has four. With VASP its structures were searched for in PBEsol and relaxed in r²SCAN, with rVV10 where that is named. The hybrids HSE06 and DD-RSH-CAM, in our DFT code, start mainly from those and from each other's, and r²SCAN's levels are set against HSE06's band edges, so the three aren't independent. Spin–orbit coupling is left out. Where an element has several sites, members may be on different ones. A value that isn't settled is left out, and the members' own records have further doubts. On 104 measured levels r²SCAN was 14% of the gap off on average, which passed our mark. It missed on 3d metals on a site and in Ge. On 105 measured levels HSE06 was 13% of the gap off on average, which passed our mark. It missed on 3d metals on a site, on interstitials and in Ge. On 98 measured levels DD-RSH-CAM was 16% of the gap off on average, which passed our mark. It missed on 3d metals on a site, on interstitials, in Ge, on single acceptors, on interstitial hydrogen and on 3d metals. The tests of the method as it's run here weren't blind: the calculation, and our rules for which values count, were refined after results on those cases had been seen, though nothing was fitted to them. In earlier blind tests against measurement, all three passed our mark on hydrogen and missed it on single donors, and r²SCAN passed it on 3d metals and missed it on single acceptors. A level in the gap is never negative, so the tally of signs says nothing here."], "members": [{"member": "TiO2 (P4_2/mnm)", "note": "It is (+1/−1) in each method. It rests on an O–O bond that is hardly bound to the guest, if at all, in each method.", "r²SCAN": 3.24, "HSE06": 2.97, "DD-RSH-CAM": 3.34}, {"member": "SrTiO3 (Pm-3m)", "note": "It is (+1/−1) in each method. It rests on an O–O bond that is hardly bound to the guest, if at all, in each method. The host is probably unstable at 0 K.", "r²SCAN": 3.01, "HSE06": 2.87, "DD-RSH-CAM": 3.29}, {"member": "TiO2 (I4_1/amd)", "note": "It is (+1/−1) in r²SCAN and HSE06. It is (+2/0) in DD-RSH-CAM.", "r²SCAN": 2.9, "HSE06": 2.7, "DD-RSH-CAM": 3.19}, {"member": "BaTiO3 (R3m)", "note": "It is (+1/−1) in HSE06 and DD-RSH-CAM. It rests on a trapped carrier's orbital in r²SCAN. It rests on an O–O bond that is hardly bound to the guest, if at all, in DD-RSH-CAM.", "r²SCAN": 3.52, "HSE06": 3.44, "DD-RSH-CAM": 3.87}], "agreement": {"margin": 0.05, "all methods": {"on_each_member's_sign": {"agree": 4, "disagree": 0}, "on_each_pair's_order": {"agree": 5, "disagree": 0, "too_close_to_tell": 1}}, "HSE06 against r²SCAN": {"on_each_member's_sign": {"agree": 4, "disagree": 0}, "on_each_pair's_order": {"agree": 6, "disagree": 0}, "mean_difference": -0.172, "mean_absolute_difference_as_percent_of_the_mean_size": 5.4, "mean_absolute_difference_in_changes_between_members_as_percent_of_their_mean_size": 30.1}, "DD-RSH-CAM against r²SCAN": {"on_each_member's_sign": {"agree": 4, "disagree": 0}, "on_each_pair's_order": {"agree": 5, "disagree": 0, "too_close_to_tell": 1}, "mean_difference": 0.255, "mean_absolute_difference_as_percent_of_the_mean_size": 8.1, "mean_absolute_difference_in_changes_between_members_as_percent_of_their_mean_size": 36.4}}}, {"quantity": "the acceptor level, at which it turns negative, in eV above the valence-band top", "methods_and_checks": ["Each member is one guest atom in a supercell at one k-point, corrected for the cell's size, and usually by a larger cell in r²SCAN, which in narrow gaps has four. With VASP its structures were searched for in PBEsol and relaxed in r²SCAN, with rVV10 where that is named. The hybrids HSE06 and DD-RSH-CAM, in our DFT code, start mainly from those and from each other's, and r²SCAN's levels are set against HSE06's band edges, so the three aren't independent. Spin–orbit coupling is left out. Where an element has several sites, members may be on different ones. A value that isn't settled is left out, and the members' own records have further doubts. On 104 measured levels r²SCAN was 14% of the gap off on average, which passed our mark. It missed on 3d metals on a site and in Ge. On 105 measured levels HSE06 was 13% of the gap off on average, which passed our mark. It missed on 3d metals on a site, on interstitials and in Ge. On 98 measured levels DD-RSH-CAM was 16% of the gap off on average, which passed our mark. It missed on 3d metals on a site, on interstitials, in Ge, on single acceptors, on interstitial hydrogen and on 3d metals. The tests of the method as it's run here weren't blind: the calculation, and our rules for which values count, were refined after results on those cases had been seen, though nothing was fitted to them. In earlier blind tests against measurement, all three passed our mark on hydrogen and missed it on single donors, and r²SCAN passed it on 3d metals and missed it on single acceptors. A level in the gap is never negative, so the tally of signs says nothing here."], "members": [{"member": "TiO2 (P4_2/mnm)", "note": "It is (+1/−1) in each method. It rests on an O–O bond that is hardly bound to the guest, if at all, in each method.", "r²SCAN": 0.14, "HSE06": 0.45, "DD-RSH-CAM": 0.78}, {"member": "SrTiO3 (Pm-3m)", "note": "It is (+1/−1) in each method. It rests on an O–O bond that is hardly bound to the guest, if at all, in each method. The host is probably unstable at 0 K.", "r²SCAN": 0.32, "HSE06": 0.46, "DD-RSH-CAM": 0.98}, {"member": "TiO2 (I4_1/amd)", "note": "It is (+1/−1) in r²SCAN and HSE06.", "r²SCAN": 0.73, "HSE06": 0.97, "DD-RSH-CAM": 1.55}, {"member": "BaTiO3 (R3m)", "note": "It is (+1/−1) in HSE06 and DD-RSH-CAM. It rests on a trapped carrier's orbital in r²SCAN. It rests on an O–O bond that is hardly bound to the guest, if at all, in DD-RSH-CAM.", "r²SCAN": 0.46, "HSE06": 0.71, "DD-RSH-CAM": 1.32}], "agreement": {"margin": 0.05, "all methods": {"on_each_member's_sign": {"agree": 4, "disagree": 0}, "on_each_pair's_order": {"agree": 5, "disagree": 0, "too_close_to_tell": 1}}, "HSE06 against r²SCAN": {"on_each_member's_sign": {"agree": 4, "disagree": 0}, "on_each_pair's_order": {"agree": 5, "disagree": 0, "too_close_to_tell": 1}, "mean_difference": 0.235, "mean_absolute_difference_as_percent_of_the_mean_size": 57.0, "mean_absolute_difference_in_changes_between_members_as_percent_of_their_mean_size": 27.2}, "DD-RSH-CAM against r²SCAN": {"on_each_member's_sign": {"agree": 4, "disagree": 0}, "on_each_pair's_order": {"agree": 6, "disagree": 0}, "mean_difference": 0.745, "mean_absolute_difference_as_percent_of_the_mean_size": 180.6, "mean_absolute_difference_in_changes_between_members_as_percent_of_their_mean_size": 42.9}}}]}